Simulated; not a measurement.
{"formula": "MgAl2Te2Se2", "space_group": "P1", "property": "phonon spectrum", "method": {"name": "harmonic phonons by finite displacements in r²SCAN+rVV10", "program": "The DFT code for the forces and phonopy 4.13 for the interpolation, with our own scripts for the force constants and sums", "known_error": "In our tests of r²SCAN on insulators without moments, the highest optical frequency at Γ, without any longitudinal shift, was typically 1.3% from the measured one (91 crystals) and the entropy at 298 K 1.2% (62), with nine in ten within about 6 and 4%, but one soft polar mode was 30% too low."}, "notes": ["The force constants are from frozen waves at 8 distinct wavevectors, on a superlattice that is at least 11 Å across.", "The LO–TO splitting is from Born charges and ε∞ found by perturbation theory with r²SCAN.", "The optical frequencies at Γ are without the shift of the longitudinal modes.", "The sums over the modes are given whether or not the crystal survives to each temperature, and leave out anharmonicity and thermal expansion.", "An instability between the calculated wavevectors could be missed, as could a weak one to a uniform strain.", "The Debye temperature is that of a Debye spectrum with the same mean frequency, and can lie far from the usual one, which rests on the sound waves.", "The dispersion's lines are in the reciprocal axes of the conventional cell, and run from Γ up to the wave that doubles the primitive cell. A point with * is interpolated, which is least sure for the lowest branches, and can make a real mode imaginary. At ζ = 0 the longitudinal modes have their shift for that direction.", "Wavevectors q are in the reciprocal axes of the conventional cell.", "The values leave out spin–orbit coupling.", "The remaining notes are on the crystal's structure and ground state.", "The gap in r²SCAN+rVV10 is typically 20 to 30% too narrow, by our tests."], "values": {"has_imaginary_modes": false, "highest_frequency_cm-1": 380, "optical_frequencies_at_gamma_cm-1": [70, 72, 97, 105, 108, 114, 117, 156, 181, 242, 257, 273, 286, 314, 316, 343, 347, 365], "highest_longitudinal_frequency_at_gamma_cm-1": 379, "frequencies_at_zone_boundary_cm-1": {"q = (0, 1/2, 1/2)": [38, 51, 71, 72, 76, 90, 97, 104, 115, 126, 150, 167, 242, 265, 275, 285, 314, 324, 351, 360, 376], "q = (1/2, 0, 1/2)": [39, 52, 66, 68, 83, 92, 95, 102, 113, 126, 152, 169, 247, 262, 272, 287, 311, 328, 350, 361, 374], "q = (1/2, 1/2, 0)": [44, 52, 55, 60, 68, 72, 93, 96, 116, 143, 158, 176, 246, 258, 279, 286, 329, 332, 344, 354, 373], "q = (1/2, 1/2, 1/2)": [44, 51, 57, 59, 66, 74, 92, 97, 117, 141, 165, 171, 245, 261, 277, 291, 319, 336, 340, 364, 369], "q = (1/2, 0, 0)": [46, 53, 65, 73, 77, 84, 93, 107, 115, 129, 142, 176, 240, 261, 276, 293, 312, 335, 337, 357, 376], "q = (0, 1/2, 0)": [48, 54, 61, 67, 80, 89, 91, 105, 118, 123, 147, 177, 242, 261, 274, 295, 316, 330, 344, 353, 373], "q = (0, 0, 1/2)": [58, 59, 66, 69, 76, 79, 83, 91, 97, 123, 158, 173, 243, 257, 275, 299, 304, 328, 366, 379, 380]}, "dispersion_cm-1": {"(ζ, 0, 0)": {"ζ = 0": [0, 0, 0, 70, 73, 98, 105, 108, 115, 117, 156, 181, 243, 257, 279, 295, 314, 326, 345, 364, 369], "ζ = 1/8*": [17, 22, 30, 69, 75, 93, 102, 108, 114, 118, 155, 180, 243, 258, 278, 295, 314, 325, 347, 363, 370], "ζ = 1/4*": [31, 40, 54, 67, 79, 86, 96, 107, 114, 120, 153, 178, 242, 259, 277, 294, 313, 326, 347, 361, 372], "ζ = 3/8*": [41, 51, 63, 69, 79, 83, 94, 106, 115, 124, 147, 177, 241, 261, 276, 293, 312, 330, 342, 359, 375], "ζ = 1/2": [46, 53, 65, 73, 77, 84, 93, 107, 115, 129, 142, 176, 240, 261, 276, 293, 312, 335, 337, 357, 376]}, "(0, ζ, 0)": {"ζ = 0": [0, 0, 0, 71, 72, 97, 105, 108, 115, 118, 156, 181, 243, 262, 275, 297, 316, 330, 344, 354, 374], "ζ = 1/8*": [14, 22, 27, 70, 74, 94, 102, 108, 114, 119, 155, 181, 242, 262, 274, 297, 316, 329, 345, 355, 374], "ζ = 1/4*": [29, 39, 50, 68, 78, 89, 95, 107, 115, 120, 154, 179, 242, 260, 274, 296, 315, 329, 345, 357, 373], "ζ = 3/8*": [41, 51, 62, 65, 79, 89, 91, 106, 116, 122, 150, 178, 242, 260, 274, 295, 315, 330, 344, 355, 373], "ζ = 1/2": [48, 54, 61, 67, 80, 89, 91, 105, 118, 123, 147, 177, 242, 261, 274, 295, 316, 330, 344, 353, 373]}, "(0, 0, ζ)": {"ζ = 0": [0, 0, 0, 70, 72, 97, 105, 108, 115, 118, 156, 181, 245, 257, 277, 306, 314, 319, 347, 356, 374], "ζ = 1/8*": [17, 19, 28, 69, 74, 95, 101, 106, 110, 121, 157, 179, 245, 257, 276, 305, 311, 323, 352, 360, 374], "ζ = 1/4*": [35, 37, 52, 68, 75, 88, 93, 101, 104, 123, 160, 175, 244, 256, 276, 302, 307, 326, 360, 368, 375], "ζ = 3/8*": [50, 51, 67, 68, 76, 82, 85, 93, 99, 124, 160, 173, 243, 257, 275, 300, 305, 327, 365, 376, 378], "ζ = 1/2": [58, 59, 66, 69, 76, 79, 83, 91, 97, 123, 158, 173, 243, 257, 275, 299, 304, 328, 366, 379, 380]}}, "density_of_states": {"bin_width_cm-1": 20, "percent_of_modes": [0, 2, 9, 13, 11, 8, 4, 5, 5, 0, 0, 0, 7, 8, 5, 4, 6, 6, 8, 0]}, "mean_frequency_cm-1": 188, "mean_frequency_by_element_cm-1": {"Mg": 234, "Al": 297, "Te": 103, "Se": 139}, "debye_temperature_of_the_mean_frequency_K": 360, "widest_gap_cm-1": 59, "branch_groups": [{"branches": 12, "range_cm-1": [0, 181], "kinetic_energy_percent": {"Te": 46, "Se": 42}}, {"branches": 9, "range_cm-1": [240, 380], "kinetic_energy_percent": {"Al": 56, "Mg": 28, "Se": 10}}], "zero_point_energy_meV_per_atom": 34.9, "vibrational_free_energy_meV_per_atom": {"50 K": 34, "100 K": 29, "200 K": 9, "298 K": -22, "600 K": -158, "1000 K": -397}, "vibrational_entropy_J_per_K_mol_atoms": {"50 K": 5.2, "100 K": 13.1, "200 K": 25.5, "298 K": 34.3, "600 K": 50.9, "1000 K": 63.5}, "isochoric_heat_capacity_J_per_K_mol_atoms": {"50 K": 8.3, "100 K": 14.7, "200 K": 20.8, "298 K": 22.8, "600 K": 24.4, "1000 K": 24.7}, "isochoric_specific_heat_at_298_K_J_per_g_K": 0.325, "mean_on_site_force_constant_N_per_m": {"Mg": 86, "Al": 155, "Te": 115, "Se": 123}, "rms_displacement_along_one_axis_at_298_K_Å": {"Mg": 0.127, "Al": 0.112, "Te": 0.114, "Se": 0.114}, "rms_displacement_along_one_axis_at_0_K_Å": {"Mg": 0.062, "Al": 0.054, "Te": 0.042, "Se": 0.046}, "rms_displacement_by_axis_at_298_K_Å": {"Mg": {"a": 0.122, "b": 0.122, "c": 0.132}, "Al": {"a": 0.114, "b": 0.113, "c": 0.109}, "Te": {"a": 0.116, "b": 0.111, "c": 0.118}, "Se": {"a": 0.112, "b": 0.115, "c": 0.107}}}, "structure": {"cell": {"a": 5.94, "b": 6.008, "c": 6.936, "alpha": 114.33, "beta": 114.49, "gamma": 90.23}, "sites": [["Mg", "1a", 0, 0, 0], ["Al", "1a", 0.2729, 0.7729, 0.4965], ["Al", "1a", 0.4985, 0.5416, 0.9941], ["Te", "1a", 0.1174, 0.1567, 0.7205], ["Te", "1a", 0.8696, 0.4176, 0.2728], ["Se", "1a", 0.3982, 0.8901, 0.2565], ["Se", "1a", 0.6092, 0.6337, 0.7338]], "relaxed_in": "r²SCAN+rVV10", "starting_structure": "a calculated one from the Open Quantum Materials Database"}, "ground_state": {"method": "r²SCAN+rVV10", "program": "dft", "energy_above_hull_meV_per_atom": 15, "magnetic_order": "none"}, "notes_on_the_results": {"notes": ["The zone's boundary is listed only where a wave doubles the cell. The softest mode there has 64% of its kinetic energy on Te, 21% on Se and 11% on Al."]}, "run_times": {"this_property": ["r²SCAN+rVV10 single point, 43 runs (7 atoms, 96 k-points): 14 to 34 s each on 4 vCPUs, summing to 15 min.", "r²SCAN+rVV10 single point, 147 runs (14 atoms, 48 k-points): 6 to 23 s each on 16 vCPUs, summing to 24 min.", "r²SCAN DFPT permittivity and Born charges with their ground state (7 atoms, 96 k-points, further k-points of its own for the field's response): 14 s on 16 vCPUs (AMD EPYC).", "phonopy, phonon spectrum and thermal properties from given force constants (7 atoms): 2 s on 4 vCPUs (AMD EPYC).", "phonopy, phonon density of states from given force constants (7 atoms): 2 s on 4 vCPUs (AMD EPYC).", "phonopy, phonon dispersion from given force constants (7 atoms): 1 s on 4 vCPUs (AMD EPYC).", "Together these used 7.4 vCPU-hours."]}}